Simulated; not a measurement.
{"formula": "RbLi2(NH2)3", "space_group": "Cmcm", "property": "effective masses", "method": {"name": "r²SCAN+rVV10 without spin–orbit coupling or phonons, as the bare bands' conductivity masses, averaged over each edge's carriers at 300 K", "program": "The DFT code and BoltzTraP2 26.3.1", "known_error": "In our tests against HSE06 with spin–orbit coupling, r²SCAN's mean masses were 8% off for the electrons of 12 semiconductors and 13% off for the holes of nine, which were mostly too light."}, "notes": ["A carrier's mass is the harmonic mean over directions.", "The distance to the next band is the least at one k-point, among the states within 0.1 eV of the edge.", "The remaining notes are on the crystal's structure and ground state.", "The gap in r²SCAN+rVV10 is typically 20 to 30% too narrow, by our tests."], "structure": {"cell": {"a": 8.504, "b": 10.826, "c": 5.21}, "sites": [["Rb", "4c", 0, 0.2159, 0.25], ["Li", "8e", 0.3544, 0, 0], ["N", "4c", 0, 0.599, 0.25], ["N", "8g", 0.2249, 0.8979, 0.25], ["H", "8g", 0.0927, 0.6589, 0.25], ["H", "8g", 0.1144, 0.9348, 0.25], ["H", "8g", 0.202, 0.8056, 0.25]], "relaxed_in": "r²SCAN+rVV10", "starting_structure": "a calculated one from the Materials Project"}, "values": {"electron_mass_mₑ": 0.49, "electron_masses_by_direction_mₑ": {"along c": 0.42, "along a": 0.5, "along b": 0.57}, "electron_density_of_states_mass_mₑ": 0.49, "effective_density_of_conduction_states_at_300_K_per_cm3": 8.5e+18, "conduction_bottom_at": "Γ", "distance_to_the_next_conduction_band_eV": 1.54, "hole_mass_mₑ": 2.0, "hole_masses_by_direction_mₑ": {"along c": 0.76, "along b": 8.1, "along a": 19}, "hole_density_of_states_mass_mₑ": 4.0, "effective_density_of_valence_states_at_300_K_per_cm3": 2e+20, "valence_top_at": "Γ", "distance_to_the_next_valence_band_eV": 0.17}, "ground_state": {"method": "r²SCAN+rVV10", "program": "dft", "energy_above_hull_meV_per_atom": 10, "magnetic_order": "none"}, "run_times": {"this_property": ["r²SCAN+rVV10 single point with band energies, 6 runs (24 atoms, 48 k-points): from 6 s (bands at 31 k-points) to 10 s (bands at 320 k-points) on 16 vCPUs (AMD EPYC), summing to 50 s.", "BoltzTraP2, band interpolation and Boltzmann transport (24 atoms, 3 bands, 403 irreducible k-points): 12 s on 4 vCPUs (AMD EPYC).", "Together these used 14 vCPU-minutes."]}}